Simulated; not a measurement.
{"formula": "BaNb2N4", "space_group": "Cc", "property": "infrared spectrum", "method": {"name": "r²SCAN, from the harmonic vibrations at Γ and the Born charges", "program": "dft", "known_error": "In our tests of r²SCAN on 200 measured infrared and Raman lines of 41 crystals, half of the frequencies were within 1.6% and nine in ten within 7%, soft ones worst, but no intensity was compared with a measurement."}, "notes": ["By symmetry, the optical modes are 19A′ + 20A″, seen in both Raman and infrared spectra.", "Only a few kinds of bond are examined in naming a mode's motion, so it may also stretch others.", "The lines are at their harmonic, transverse frequencies. Stability away from Γ wasn't calculated. Intensities are areas, averaged over directions and for a mole of the formula as it's written. A relative one has the largest as 100. Brackets give the direction of the field that is absorbed. Only the main shares of the kinetic energy are given.", "The remaining notes are on the crystal's structure and ground state.", "The gap in r²SCAN is typically 20 to 30% too narrow, by our tests."], "caution": "The crystal's structure or ground state is in some doubt; see the notes after the results.", "values": {"infrared_active_lines": 39, "strongest_line_cm-1": 653, "its_intensity_km_per_mol": 3064, "total_intensity_km_per_mol": 14474, "highest_polar_longitudinal_frequency_cm-1": 927, "lines": [{"frequency_cm-1": 48, "symmetry": "A″ (∥ b)", "relative_intensity": 0, "raman_active": true, "kinetic_energy": "Ba 70%, Nb 23%"}, {"frequency_cm-1": 73, "symmetry": "A′ (⊥ b)", "relative_intensity": 0, "raman_active": true, "kinetic_energy": "Ba 90%"}, {"frequency_cm-1": 87, "symmetry": "A″ (∥ b)", "relative_intensity": 0, "raman_active": true, "kinetic_energy": "Ba 95%"}, {"frequency_cm-1": 88, "symmetry": "A′ (⊥ b)", "relative_intensity": 2, "raman_active": true, "kinetic_energy": "Ba 47%, Nb 38%, N 15%"}, {"frequency_cm-1": 104, "symmetry": "A′ (⊥ b)", "relative_intensity": 0, "raman_active": true, "kinetic_energy": "Nb 57%, Ba 31%"}, {"frequency_cm-1": 117, "symmetry": "A″ (∥ b)", "relative_intensity": 0, "raman_active": true, "kinetic_energy": "Ba 81%"}, {"frequency_cm-1": 126, "symmetry": "A′ (⊥ b)", "relative_intensity": 0, "raman_active": true, "kinetic_energy": "Nb 45%, N 43%"}, {"frequency_cm-1": 146, "symmetry": "A′ (⊥ b)", "relative_intensity": 0, "raman_active": true, "kinetic_energy": "Nb 55%, Ba 26%, N 19%"}, {"frequency_cm-1": 150, "symmetry": "A″ (∥ b)", "relative_intensity": 0, "raman_active": true, "kinetic_energy": "Nb 48%, N 45%"}, {"frequency_cm-1": 168, "symmetry": "A″ (∥ b)", "relative_intensity": 0, "raman_active": true, "kinetic_energy": "Nb 59%, N 35%"}, {"frequency_cm-1": 175, "symmetry": "A′ (⊥ b)", "relative_intensity": 4, "raman_active": true, "kinetic_energy": "N 57%, Nb 26%, Ba 16%"}, {"frequency_cm-1": 175, "symmetry": "A″ (∥ b)", "relative_intensity": 0, "raman_active": true, "kinetic_energy": "Nb 66%, N 31%"}, {"frequency_cm-1": 206, "symmetry": "A″ (∥ b)", "relative_intensity": 0, "raman_active": true, "kinetic_energy": "Nb 51%, N 47%"}, {"frequency_cm-1": 212, "symmetry": "A′ (⊥ b)", "relative_intensity": 0, "raman_active": true, "kinetic_energy": "Nb 70%, N 28%"}, {"frequency_cm-1": 220, "symmetry": "A″ (∥ b)", "relative_intensity": 0, "raman_active": true, "kinetic_energy": "Nb 72%, N 27%"}, {"frequency_cm-1": 238, "symmetry": "A′ (⊥ b)", "relative_intensity": 0, "raman_active": true, "kinetic_energy": "Nb 57%, N 42%"}, {"frequency_cm-1": 261, "symmetry": "A′ (⊥ b)", "relative_intensity": 1, "raman_active": true, "kinetic_energy": "N 82%, Nb 17%"}, {"frequency_cm-1": 298, "symmetry": "A″ (∥ b)", "relative_intensity": 2, "raman_active": true, "kinetic_energy": "N 83%, Nb 16%"}, {"frequency_cm-1": 302, "symmetry": "A′ (⊥ b)", "relative_intensity": 0, "raman_active": true, "kinetic_energy": "N 90%"}, {"frequency_cm-1": 337, "symmetry": "A′ (⊥ b)", "relative_intensity": 0, "raman_active": true, "kinetic_energy": "N 97%"}, {"frequency_cm-1": 345, "symmetry": "A″ (∥ b)", "relative_intensity": 3, "raman_active": true, "kinetic_energy": "N 75%, Nb 25%"}, {"frequency_cm-1": 356, "symmetry": "A″ (∥ b)", "relative_intensity": 0, "raman_active": true, "kinetic_energy": "N 92%"}, {"frequency_cm-1": 394, "symmetry": "A″ (∥ b)", "relative_intensity": 0, "raman_active": true, "kinetic_energy": "N 53%, Nb 47%"}, {"frequency_cm-1": 482, "symmetry": "A″ (∥ b)", "relative_intensity": 0, "raman_active": true, "kinetic_energy": "N 66%, Nb 34%"}, {"frequency_cm-1": 486, "symmetry": "A′ (⊥ b)", "relative_intensity": 4, "raman_active": true, "kinetic_energy": "N 76%, Nb 24%"}, {"frequency_cm-1": 524, "symmetry": "A″ (∥ b)", "relative_intensity": 44, "raman_active": true, "kinetic_energy": "N 85%, Nb 15%", "motion": "stretches Nb–N"}, {"frequency_cm-1": 564, "symmetry": "A′ (⊥ b)", "relative_intensity": 62, "raman_active": true, "kinetic_energy": "N 87%", "motion": "stretches Nb–N"}, {"frequency_cm-1": 567, "symmetry": "A″ (∥ b)", "relative_intensity": 23, "raman_active": true, "kinetic_energy": "N 78%, Nb 22%", "motion": "stretches Nb–N"}, {"frequency_cm-1": 584, "symmetry": "A″ (∥ b)", "relative_intensity": 30, "raman_active": true, "kinetic_energy": "N 89%", "motion": "stretches Nb–N"}, {"frequency_cm-1": 587, "symmetry": "A′ (⊥ b)", "relative_intensity": 32, "raman_active": true, "kinetic_energy": "N 79%, Nb 21%", "motion": "stretches Nb–N"}, {"frequency_cm-1": 601, "symmetry": "A′ (⊥ b)", "relative_intensity": 67, "raman_active": true, "kinetic_energy": "N 81%, Nb 19%", "motion": "stretches Nb–N"}, {"frequency_cm-1": 610, "symmetry": "A″ (∥ b)", "relative_intensity": 6, "raman_active": true, "kinetic_energy": "N 81%, Nb 19%", "motion": "stretches Nb–N"}, {"frequency_cm-1": 622, "symmetry": "A′ (⊥ b)", "relative_intensity": 2, "raman_active": true, "kinetic_energy": "N 82%, Nb 18%", "motion": "stretches Nb–N"}, {"frequency_cm-1": 636, "symmetry": "A″ (∥ b)", "relative_intensity": 57, "raman_active": true, "kinetic_energy": "N 88%", "motion": "stretches Nb–N"}, {"frequency_cm-1": 653, "symmetry": "A′ (⊥ b)", "relative_intensity": 100, "raman_active": true, "kinetic_energy": "N 88%", "motion": "stretches Nb–N"}, {"frequency_cm-1": 660, "symmetry": "A′ (⊥ b)", "relative_intensity": 17, "raman_active": true, "kinetic_energy": "N 95%", "motion": "stretches Nb–N"}, {"frequency_cm-1": 849, "symmetry": "A′ (⊥ b)", "relative_intensity": 2, "raman_active": true, "kinetic_energy": "N 95%", "motion": "stretches Nb–N"}, {"frequency_cm-1": 867, "symmetry": "A″ (∥ b)", "relative_intensity": 7, "raman_active": true, "kinetic_energy": "N 98%", "motion": "stretches Nb–N"}, {"frequency_cm-1": 927, "symmetry": "A″ (∥ b)", "relative_intensity": 0, "raman_active": true, "kinetic_energy": "N 98%", "motion": "stretches Nb–N"}]}, "structure": {"cell": {"a": 8.488, "b": 13.974, "c": 6.138, "beta": 131.95}, "sites": [["Ba", "4a", 0, 0.1119, 0], ["Nb", "4a", 0.0862, 0.434, 0.7218], ["Nb", "4a", 0.2708, 0.2239, 0.7625], ["N", "4a", 0.0292, 0.2394, 0.3504], ["N", "4a", 0.197, 0.4816, 0.5495], ["N", "4a", 0.2236, 0.3169, 0.9425], ["N", "4a", 0.2859, 0.0954, 0.912]], "relaxed_in": "r²SCAN", "starting_structure": "a calculated one from the Alexandria database"}, "ground_state": {"method": "r²SCAN", "program": "dft", "energy_above_hull_meV_per_atom": 39, "magnetic_order": "none"}, "notes_on_the_results": {"notes": ["The Born charges, as means over directions and each element's atoms, are 2.77 for Ba, 4.88 for Nb and −3.13 for N. A line's dipole needn't follow from the mean Born charges, since their principal values run from 2.15 to 7.25 for Nb and from −7.64 to −0.98 for N.", "The remaining notes are on the crystal's structure and ground state.", "The crystal lies 39 meV per atom above another structure of this formula, one from the Materials Project in space group Pa-3."]}, "run_times": {"this_property": ["r²SCAN DFPT Γ-point phonons, permittivity and Born charges with their ground state (14 atoms, 60 k-points, further k-points of its own for the field's response): 71 s on 16 vCPUs (Intel Xeon)."]}}